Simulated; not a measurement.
{"formula": "Sc5Si3", "space_group": "P6_3/mcm", "property": "orbital make-up of the electronic states", "method": {"name": "r²SCAN, with Löwdin's projections of the states", "program": "our DFT code", "known_error": "In our tests on 61 crystals, our DFT code and VASP agreed within 0.05 eV on a centre and 1 point on a share nine times in ten, but another choice of orbitals often changes a share by 10 to 60% of itself, and typically moves a centre by 0.1 eV, or by 0.3 for an early metal's d and 0.7 for a metal's p."}, "notes": ["Our DFT code projects the states on free atoms' orbitals, made orthogonal by Löwdin's method, and our own script averages over energy, so counts and shares are approximate.", "A shell's centre is the mean energy of the middle 80% of its filled states, over all its element's atoms, and its marks are the means around their 10% and 90% points. Its count includes its share of the bonds, so a formally empty shell has one too.", "Energies are from the Fermi level, and states are counted down to −17 eV. A shell may have gaps between its marks, so its centre is a mean and needn't be a level. Weight in a distant band can pull a mark far out, and the centre too.", "Densities of states are of both spins, and are converged to about 5%, except beside narrow peaks and in dips. Those at the Fermi level are averaged over about 0.1 eV, so beside a steep edge they take in its tail.", "The rest of the states lies in shells that aren't named, such as most elements' outer s, or in no orbital, as between the atoms. Most metals' empty p shells aren't projected on, so their neighbours' counts and shares take in part of that weight.", "The d shell of Sc is wide enough to take in part of the neighbours' states, so its weight in the filled states and at the Fermi level can be too high."], "caution": "The crystal's structure or ground state is in some doubt; see the notes after the results.", "structure": {"cell": {"a": 7.888, "c": 5.834}, "sites": [["Sc", "4d", "1/3", "2/3", 0], ["Sc", "6g", 0.242, 0, 0.25], ["Si", "6g", 0.6057, 0, 0.25]], "relaxed_in": "r²SCAN", "starting_structure": "a calculated one from the Materials Project"}, "values": {"filled_shells": {"Sc 3d": {"electrons_per_atom": 1.8, "centre_eV": -1.66, "lower_mark_eV": -5.3, "upper_mark_eV": -0.2}, "Si 3p": {"electrons_per_atom": 3.4, "centre_eV": -2.38, "lower_mark_eV": -4.1, "upper_mark_eV": -1.1}}, "states_at_the_fermi_level_per_eV_per_atom": 0.6, "mean_states_per_eV_per_atom_in_ranges_from_the_fermi_level": {"−1.5 to 0 eV": 0.65, "−0.3 to 0 eV": 0.58, "0 to 0.3 eV": 0.59, "0 to 1.5 eV": 0.84}, "shares_at_the_fermi_level_percent": {"Sc 3d": 87, "Si 3p": 5, "the rest": 8}, "states_at_the_fermi_level_per_eV_per_atom_of_its_element": {"Sc 3d": 0.84, "Si 3p": 0.08}}, "ground_state": {"method": "r²SCAN", "program": "our DFT code", "energy_above_hull_meV_per_atom": 0, "magnetic_order": "none"}, "notes_on_the_results": {"notes": ["Within 1.5 eV of the Fermi level the density of states, per eV and atom and averaged over about 0.1 eV, is highest (1.28) at +1.10 eV. Within 1.5 eV of the Fermi level it is lowest (0.24) at −0.70 eV.", "The remaining notes are on the crystal's structure and ground state.", "Learned potentials relaxed some other structures of this formula and put them higher, and DFT didn't calculate them, so one may still be lower."]}, "run_times": {"this_property": ["Our DFT code, r²SCAN single point with density of states (16 atoms, 150 k-points, 1,100-point k-mesh for the density of states): 22 s on 16 vCPUs (Intel Xeon)."]}}